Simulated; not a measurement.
{"property": "XPS core-level shifts at a defect", "host": "4H-SiC", "formula": "SiC", "space_group": "P6_3mc", "defect": "S on a site of C", "symbol": "S_C(+2)", "charge": 2, "series": ["Core-level shifts of the host's atoms around a guest on a site of C in 4H-SiC"], "method": "Every value is calculated by DFT, and not measured, in the plane-wave PAW program VASP 6.6.1. The cell has 160 sites, on a lattice from r²SCAN in our DFT code, with one mean-value k-point, a cutoff of 410 eV and the PAW files C, S_GW and Si_GW. The start is the lowest state of this charge in an earlier search of many sites, shapes and spins, in r²SCAN and HSE06. Its relaxation is in the meta-GGA r²SCAN, as a closed shell. That state's bonds, charges and core levels are used to choose at most three atoms, within 5.5 Å of the defect. On that structure, r²SCAN, the screened hybrid HSE06 and the GGA PBEsol give each one's binding energy as the difference of two total energies (ΔSCF), without and with a whole core hole. Its electron leaves the cell, the valence electrons relax, and the atoms and the other core electrons are held. The hole has no spin, and there is no spin–orbit coupling. Such an energy holds a constant of the PAW file, so only its shift is given, from a reference in the same supercell. Our own code aligns each cell with the perfect one by its far atoms' core levels, and takes out the potential of a charged defect's images, as Kumagai and Oba's point charges (Phys. Rev. B 89, 195205) in the crystal's calculated static permittivity. Bader charges are from critic2, with the smooth valence density summed in the whole density's basins, so they can differ from all-electron ones. The warm-ups start from neutral atoms' density, which in a charged cell draws a harmless warning from VASP's mixer (BRMIX).", "definitions": "A positive shift is to a higher binding energy. It's that between two peaks of one sample, with one Fermi level, in the limit of few defects. A defect that moves the Fermi level also moves all the peaks together, which isn't counted. A charged defect's own potential is counted, with no screening by free carriers or by a nearby defect of the other sign. The initial-state part is from the Kohn–Sham core level in the ground state, and the screening part is the rest, which is negative where the electrons screen the hole better than at the reference. The final state is the one that an SCF with a closed shell reached, and there are no satellites, widths or intensities. Few atoms lie beside a dilute defect, so a shift doesn't show that its peak could be seen. A small v is a vacancy.", "lab_check": "This method missed its lab check, whose mark was a mean miss of 25%. On 36 shifts of a host's atom with one or two known bonds changed, r²SCAN's mean miss was 0.63 eV, or 56% of the measured shifts' mean size (59% in HSE06 and 52% in PBEsol). Of the 34 that were measured at 0.3 eV or more, it gave 33 the right sign and 1 almost no shift, but it gave the smaller shift of Si–H in silicon the wrong sign. All are lines of O, C, Si, Ge or As, so no metal's line was checked, and none was measured at a lone defect in a bulk crystal. They are of the same bond at a surface, at an interface or in a film, where its strain, screening and charge differ. Our shift was too large in 13 of the 14 where our defect was charged (mostly O–H), and too small in 15 of the 22 where it was neutral. On 6 shifts between two forms of a guest, mostly in heavily doped or implanted samples, r²SCAN's mean miss was 2.55 eV (89%), with every sign right. Most of that miss is from two shifts in SiO₂ between forms of opposite charge, which it made about 2.5 times too large.", "known_error": "In our tests in r²SCAN, a cell about twice as large moved 35 shifts at 16 charged defects by a mean 0.02 eV (1.5% of their mean size) and at most 0.08, and 12 shifts at 6 neutral ones by a mean 0.04 eV (6%) and at most 0.15, at a deep defect in silicon. A cutoff of 600 eV with harder PAW files for the light elements moved 20 shifts by a mean 0.01 eV (0.7%). Like atoms' core levels in the perfect cells differ by up to 0.04 eV, and mostly by under 0.01, so a shift of under 0.1 eV means little. Searching 61 defects again, with three times the random moves, found a lower state at 7 of their 183 stable charges (4%).", "notes": ["S's own line isn't given, as this defect is the reference for S's other forms in this crystal.", "In our tests on a few gas molecules, the frozen core of this PAW file for Si made Si 2p shifts about 10% larger than all-electron ΔSCF's in PySCF with bonds to F or Cl, and about 20% with bonds to O."], "lines": [{"line": "Si 2p", "atom": "Si4", "which": "the Si whose bonds the defect changes most, or one of several such, which is on or near a site of its own, 2.2 Å from the nearest part of the defect", "neighbours_in_r²SCAN": "3 C at 1.83 to 1.84 Å and 1 S at 2.18 Å", "Bader_charge_in_r²SCAN_e": 2.72, "against": "the line of Si on the same kind of site in the perfect crystal", "shift_eV": {"r²SCAN": 1.38, "HSE06": 1.43, "PBEsol": 1.31}, "shift_from_the_mean_line_of_all_its_sites_eV": {"r²SCAN": 1.36, "HSE06": 1.41, "PBEsol": 1.29}, "agreement_between_methods": "The three methods agree on the sign. They span 0.12 eV, or 9% of their mean size.", "parts_in_r²SCAN_eV": {"initial_state": 1.39, "screening": -0.01}, "alignment_and_images_included_in_r²SCAN_eV": 0.73, "reference_sites_in_r²SCAN": [{"is_this_atom's": true, "share": 0.5, "neighbours": "4 C at 1.88 to 1.89 Å", "Bader_charge_e": 2.74, "shift_from_the_mean_eV": -0.02}, {"share": 0.5, "neighbours": "4 C at 1.89 to 1.90 Å", "Bader_charge_e": 2.73, "shift_from_the_mean_eV": 0.02}]}, {"line": "C 1s", "atom": "C10", "which": "of the C at and around the defect, the one with the largest initial-state shift, which is on or near a site of its own, 3.1 Å from the nearest part of the defect", "neighbours_in_r²SCAN": "4 Si at 1.83 to 1.91 Å", "Bader_charge_in_r²SCAN_e": -2.72, "against": "the line of C on the same kind of site in the perfect crystal", "shift_eV": {"r²SCAN": 0.94, "HSE06": 0.95, "PBEsol": 0.91}, "shift_from_the_mean_line_of_all_its_sites_eV": {"r²SCAN": 0.91, "HSE06": 0.92, "PBEsol": 0.88}, "agreement_between_methods": "The three methods agree on the sign. They span 0.04 eV, or 4% of their mean size.", "parts_in_r²SCAN_eV": {"initial_state": 0.96, "screening": -0.02}, "alignment_and_images_included_in_r²SCAN_eV": 0.71, "reference_sites_in_r²SCAN": [{"is_this_atom's": true, "share": 0.5, "neighbours": "4 Si at 1.88 to 1.90 Å", "Bader_charge_e": -2.73, "shift_from_the_mean_eV": -0.03}, {"share": 0.5, "neighbours": "4 Si at 1.89 Å", "Bader_charge_e": -2.73, "shift_from_the_mean_eV": 0.03}]}], "structure_in_r²SCAN": {"shape": "One S lies on a 4-fold site of C, with 4 Si at 2.18 to 2.19 Å. The site of C that holds S is of kind 1 of 2, which has 4 Si at 1.88 to 1.90 Å in the perfect crystal.", "largest_force_eV_per_Å": 0.02, "triplet_above_the_closed_shell_at_this_structure_and_k_point_eV": 2.84, "nearest_and_most_shifted_atoms": {"columns": "atom, x, y and z (Å from the defect's middle), Bader charge (e), and initial-state shift (eV; C 1s and Si 2p) from its own site in the perfect crystal, or for one of the defect's own atoms from its reference", "rows": ["S1 0.000 0.000 0.000 -1.59 –", "Si2 -1.781 1.023 0.729 +2.73 +1.38", "Si3 -0.003 -2.055 0.729 +2.73 +1.38", "Si4 1.782 1.028 0.729 +2.72 +1.39", "Si5 -0.002 -0.001 -2.194 +2.71 +1.36", "C6 -1.555 2.690 0.001 -2.72 +0.95", "C7 1.553 -2.691 0.001 -2.72 +0.95", "C8 1.555 2.694 0.001 -2.72 +0.96", "C9 3.112 -0.001 0.001 -2.72 +0.96", "C10 -3.113 -0.003 0.000 -2.72 +0.96", "C11 -1.558 -2.695 0.001 -2.72 +0.96", "C12 1.554 0.895 2.547 -2.73 +0.96", "C13 -1.554 0.894 2.548 -2.73 +0.96", "C14 -0.002 -1.796 2.548 -2.73 +0.96", "C15 1.558 0.898 -2.555 -2.73 +0.92", "C16 -0.001 -1.800 -2.556 -2.73 +0.92"]}, "primitive_cell_Å": ["3.0779 0.0000 0.0000", "-1.5390 2.6655 0.0000", "0.0000 0.0000 10.0772"], "supercell_matrix": [[0, 4, 0], [2, -1, -1], [-5, -2, 0]], "nearest_image_Å": 12.3}, "run_times": ["r²SCAN relaxation in VASP, with core levels and a triplet's single point (160 atoms): 292 s on 16 vCPUs (AMD EPYC).", "r²SCAN relaxation of the perfect cell in VASP, with core levels and Bader charges (160 atoms): 369 s on 16 vCPUs (AMD EPYC).", "r²SCAN single point in VASP, and its Bader charges in critic2, 2 runs (160 atoms): 228 to 278 s each on 16 vCPUs (AMD EPYC).", "r²SCAN single points without a core hole and with each, in VASP, from a semilocal warm-up, 3 runs (160 atoms): 379 to 752 s each on 16 vCPUs (AMD EPYC).", "HSE06 single point without a core hole, in VASP, from a semilocal warm-up, 2 runs (160 atoms): 651 to 710 s each on 16 vCPUs (AMD EPYC, Intel Xeon).", "HSE06 single point with a core hole, in VASP, from a semilocal warm-up, 6 runs (160 atoms): 397 to 755 s each on 16 vCPUs (AMD EPYC).", "PBEsol single points without a core hole and with each, in VASP, from a semilocal warm-up, 3 runs (160 atoms): 191 to 279 s each on 16 vCPUs (AMD EPYC).", "PBEsol single point without a core hole, in VASP, from a semilocal warm-up (160 atoms): 72 s on 16 vCPUs (AMD EPYC)."]}